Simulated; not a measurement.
{"formula": "BaSi4O9", "space_group": "P-6c2", "property": "orbital make-up of the electronic states", "method": {"name": "r²SCAN, with Löwdin's projections of the states", "program": "our DFT code", "known_error": "In our tests on 61 crystals, our DFT code and VASP agreed within 0.05 eV on a centre and 1 point on a share nine times in ten, but another choice of orbitals often changes a share by 10 to 60% of itself, and typically moves a centre by 0.1 eV, or by 0.3 for an early metal's d and 0.7 for a metal's p."}, "notes": ["Our DFT code projects the states on free atoms' orbitals, made orthogonal by Löwdin's method, and our own script averages over energy, so counts and shares are approximate.", "A shell's centre is the mean energy of the middle 80% of its filled states, over all its element's atoms, and its marks are the means around their 10% and 90% points. Its count includes its share of the bonds, so a formally empty shell has one too.", "What a shell has below the lowest energy that is counted, as in the 2s bands of N, O and F, is left out, so its count can be short.", "Energies are from the valence-band top, and states are counted down to −12 eV, or −17 for Ba 5p. A shell may have gaps between its marks, so its centre is a mean and needn't be a level. Weight in a distant band can pull a mark far out, and the centre too.", "The shares of the highest filled and the lowest empty state are means over any states that are degenerate with them. Those within 0.3 eV can differ, since a flatter band nearby can outweigh that state.", "The empty d shell of Ba is projected on for the shares, and not for the counts.", "The d shell of Ba is wide enough to take in part of the neighbours' states, so its weight in the filled states can be too high.", "These states are calculated without spin–orbit coupling, which would split Ba 5p.", "The remaining notes are on the crystal's structure and ground state.", "The gap in r²SCAN is typically 20 to 30% too narrow, by our tests."], "caution": "Some of these results are doubtful; see the notes after them.", "structure": {"cell": {"a": 6.511, "c": 9.376}, "sites": [["Ba", "2a", 0, 0, 0], ["Si", "2c", "1/3", "2/3", 0], ["Si", "6k", 0.4544, 0.0328, 0.25], ["O", "6k", 0.4024, 0.2567, 0.25], ["O", "12l", 0.1103, 0.4395, 0.107]], "relaxed_in": "r²SCAN", "starting_structure": "a calculated one from the Materials Project"}, "values": {"filled_shells": {"Ba 5p": {"electrons_per_atom": 5.9, "centre_eV": -10.59, "lower_mark_eV": -10.8, "upper_mark_eV": -9.7}, "Si 3p": {"electrons_per_atom": 0.9, "centre_eV": -5.25, "lower_mark_eV": -7.5, "upper_mark_eV": -2.5}, "O 2p": {"electrons_per_atom": 5.2, "centre_eV": -3.2, "lower_mark_eV": -7.1, "upper_mark_eV": -0.8}}, "shares_within_0.3_eV_of_the_valence_band_top_percent": {"O 2p": 98, "Ba 5d": 1, "Si 3p": 1, "the rest": 1}, "shares_within_0.3_eV_of_the_conduction_band_bottom_percent": {"Ba 5d": 48, "Si 3p": 3, "O 2p": 3, "the rest": 46}, "shares_of_the_highest_filled_state_percent": {"O 2p": 99, "the rest": 1}, "shares_of_the_lowest_empty_state_percent": {"Ba 5d": 39, "Si 3p": 3, "O 2p": 1, "the rest": 57}}, "ground_state": {"method": "r²SCAN", "program": "our DFT code", "energy_above_hull_meV_per_atom": 9, "magnetic_order": "none"}, "notes_on_the_results": {"notes": ["The highest energy at which Ba 5p holds most of the states is −10.45 eV, and the next band begins 0.65 eV above that.", "The rest of the states lies in shells that aren't named, such as most elements' outer s, or in no orbital, as between the atoms. At the conduction-band bottom it is so large that the named shells are a poor description. Most metals' empty p shells aren't projected on, so their neighbours' counts and shares take in part of that weight."]}, "run_times": {"this_property": ["Our DFT code, r²SCAN single point with density of states, 2 runs (28 atoms, 75 k-points, 600-point k-mesh for the density of states): 34 to 40 s each on 16 vCPUs.", "Of these, the runs added for the analysis of the shells used 11 vCPU-minutes.", "Of these, the runs added for the analysis of the band edges used 9.1 vCPU-minutes."]}}